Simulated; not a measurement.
{"formula": "BaSr(SeO4)2", "space_group": "R-3", "property": "dielectric response", "method": {"name": "r²SCAN perturbation theory, at 0 K", "program": "dft", "known_error": "In our tests against measurements, in r²SCAN, electronic permittivities of main-group and closed-shell compounds were typically 4% too high (65 crystals), and static ones under 20 were 4% off (85, mostly measured at room temperature)."}, "notes": ["The indices and the reflectance, at normal incidence, hold well below the gap and above the vibrations, and the polarisability is by Clausius and Mossotti's relation. A single permittivity is a mean over directions, and the single index and the reflectance follow from the mean electronic permittivity. The principal indices are listed lowest first, and the birefringence is their spread.", "Tensors have x along a and y in the plane of a and b, and a Born tensor is that of the atom at its site's listed position, with a row for each direction of the field. An element's sites are numbered in the structure's order.", "The listed frequencies are harmonic, at Γ and transverse, with each degenerate set given once. Stability away from Γ wasn't calculated.", "The remaining notes are on the crystal's structure and ground state.", "The gap in r²SCAN is typically 20 to 30% too narrow, by our tests."], "structure": {"cell": {"a": 5.334, "c": 23.062}, "sites": [["Ba", "3a", 0, 0, 0], ["Sr", "3b", 0, 0, 0.5], ["Se", "6c", 0, 0, 0.2548], ["O", "6c", 0, 0, 0.3262], ["O", "18f", 0.0219, 0.3967, 0.4346]], "relaxed_in": "r²SCAN", "starting_structure": "a calculated one from the Alexandria database"}, "values": {"static_permittivity": 9.15, "electronic_permittivity": 2.81, "ionic_permittivity": 6.34, "refractive_index": 1.67, "principal_refractive_indices": [1.651, 1.687, 1.687], "birefringence": 0.035, "reflectance_below_the_gap": 0.064, "electronic_polarisability_Å3_per_formula_unit": 17.0, "static_permittivity_tensor": [[9.9, 0, 0], [0, 9.9, 0], [0, 0, 7.64]], "electronic_permittivity_tensor": [[2.85, 0, 0], [0, 2.85, 0], [0, 0, 2.73]], "born_charges_e": [{"site": "Ba", "mean": 2.61, "tensor": [[2.74, -0.1, 0], [0.1, 2.74, 0], [0, 0, 2.35]]}, {"site": "Sr", "mean": 2.67, "tensor": [[2.55, 0.29, 0], [-0.29, 2.55, 0], [0, 0, 2.93]]}, {"site": "Se", "mean": 3.2, "tensor": [[3.3, -0.06, 0], [0.06, 3.3, 0], [0, 0, 2.98]]}, {"site": "O1", "mean": -1.38, "tensor": [[-1.24, 0, 0], [0, -1.24, 0], [0, 0, -1.65]]}, {"site": "O2", "mean": -1.49, "tensor": [[-1.37, -0.36, 0.01], [-0.34, -1.77, 0.38], [-0.02, 0.37, -1.32]]}], "infrared_active_frequencies_cm-1": [60, 92, 96, 120, 146, 210, 332, 401, 413, 839, 854, 868], "permittivity_that_each_adds": [1.23, 1.58, 0.95, 0.16, 1.26, 0.2, 0.02, 0.24, 0.38, 0.01, 0.23, 0.08], "other_optical_frequencies_cm-1": [102, 124, 171, 202, 353, 423, 443, 840, 864, 893], "highest_polar_longitudinal_frequency_cm-1": 909}, "ground_state": {"method": "r²SCAN", "program": "dft", "energy_above_hull_meV_per_atom": 52, "magnetic_order": "none"}, "notes_on_the_results": {"notes": ["Of the 6.34 that the ions add to the mean permittivity, 1.58 comes from the vibration at 92 cm⁻¹ (kinetic energy 55% Ba, 24% O and 14% Sr), 1.26 from that at 146 cm⁻¹ (50% Sr, 36% O and 12% Se) and 1.23 from that at 60 cm⁻¹ (62% O, 18% Sr and 17% Ba). The polar vibrations' mean frequency, weighted by what each adds and taken over inverse squares, is 95 cm⁻¹.", "The lowest optical vibration's kinetic energy is 62% O, 18% Sr and 17% Ba, and the highest one's 77% O and 23% Se.", "The structure's symmetry forbids piezoelectricity."]}, "run_times": {"this_property": ["r²SCAN DFPT Γ-point phonons, permittivity and Born charges with their ground state (12 atoms, 49 k-points, further k-points of its own for the field's response): 37 s on 16 vCPUs (Intel Xeon)."]}}